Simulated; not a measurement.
{"material": "amorphous Ta₀.₆Sc₀.₄O₂.₁ on monolayer MoS₂", "family": "amorphous insulators on monolayer channels", "design": {"channel": "MoS2", "host": "Ta", "guest": "Sc", "share": 0.4, "nitrogen": 0}, "what": "one periodic stack of amorphous Ta₀.₆Sc₀.₄O₂.₁ and monolayer MoS₂, with two interfaces", "formula": "Mo12Sc14Ta22H8O80S24", "method": "A stack is periodic, with one perfect trigonal prismatic sheet of 12 formula units between the two faces of a film of the insulator. The film was melted and quenched alone by the learned potential PET-MAD, with every mass set to 25 u, and four hydrogens on each face, which extra anions balance (two H₂O in an oxide). Restraints kept it within 21 Å, the anions apart, and each hydrogen on an anion near its face. That potential, with D3's dispersion, laid the sheet on the film and set the stack's height. Then r²SCAN+rVV10 relaxed its atoms for up to about eight steps at Γ, and r²SCAN at one other k-point lined up the sheet and the film's middle by the potentials at their atoms. The insulator's edges are medians over 6 cells of the glass alone, which PET-MAD quenched and r²SCAN relaxed. They are from PBE0 with 1/ε∞ of exact exchange, in one snapshot of PET-MAD's zero-point and 300 K vibrations. The sheet is cut from the 2H crystal, as r²SCAN+rVV10 relaxes that. Its edges are the free sheet's in HSE06, each moved as spin–orbit coupling moves r²SCAN's. The code is our DFT code, but for the crystal, the spin–orbit shifts and the glass's ε∞, which are VASP's.", "check_against_measurements": {"summary": "This method failed its check, against 20 barriers for holes by photoemission on MoS₂ and WS₂ of one or more layers. A change of insulator was 1.31 eV off (root mean square), where 0.5 was allowed and predicting no change gives 1.28. The values were 1.0 eV off, and the worst, one each of TiO₂ and ZnO, 2.5 eV. Three changes of channel on silica were 0.95 eV off, against 0.57. Six conduction edges by internal photoemission were from 0.4 eV too low to 1.4 eV too high. These figures are from before hydrogen was tethered to the anions in the melt. The channel's gap, which the barrier for electrons subtracts, is unchecked, as are the density, the permittivity and the bonds.", "properties": {}}, "caveats": ["The barriers rest on the dipoles of the film's faces, which the potential and the assumed amount of hydrogen set, and the standard errors leave that out. The potential feels no long-range field, and nothing keeps a film unpolarised. So a stack's barriers are for the film's middle, between faces whose own can differ by 2 eV. An insulator that is grown on a sheet may meet it quite differently, and its screening of the sheet's gap isn't included.", "A stack has a gap if r²SCAN gives it over 0.3 eV at its one k-point. The others are averaged in, and the mean is unsound if they are the majority.", "By our own rule, a cell is partly crystallised if its cations' strongest Bragg peak is over half a perfect crystal's. Glassy ones have 0.15 to 0.4 of it, and some lie between.", "The hybrid's gaps of these glasses can miss those of real films by about 2 eV either way. Silica's is 9.9 eV against a measured 8.9 (Afanas'ev and Stesmans, 2000).", "The quick quench leaves defects in some films, such as molecules of water, or silicon with under four anions."], "this_stack": {"electron_barrier_ev": 2.362, "hole_barrier_ev": 1.436, "r2scan_gap_at_one_k_point_ev": 2.143}, "mean_of_all_stacks": {"electron_barrier_ev": 1.823, "hole_barrier_ev": 1.975, "percent_with_a_gap": 100.0}, "partly_crystallised": false, "strongest_bragg_peak_of_the_cations": 0.264, "closest_pair_across_without_hydrogen": {"atoms": "S–O", "angstrom": 3.14}, "hydrogens_on_no_anion": 0, "oxygens_with_two_or_more_hydrogens": 2, "quench_ps": 14.4, "structure_from_learned_potential": {"lattice_angstrom": [[11.0, 0.0, 0.0], [-5.5, 9.526, 0.0], [0.0, 0.0, 26.561]], "sites_fractional": [["Mo", 0.1698, 0.66, 0.0535], ["S", 0.8371, 0.3269, 0.9951], ["S", 0.8373, 0.327, 0.1121], ["Mo", 0.3374, 0.9934, 0.0533], ["S", 0.0037, 0.66, 0.9951], ["S", 0.0039, 0.6597, 0.1122], ["Mo", 0.1696, 0.1587, 0.053], ["S", 0.8369, 0.8253, 0.9966], ["S", 0.8371, 0.8261, 0.1124], ["Mo", 0.3369, 0.4939, 0.053], ["S", 0.003, 0.1597, 0.995], ["S", 0.0047, 0.161, 0.112], ["Mo", 0.5035, 0.8264, 0.0535], ["S", 0.1696, 0.4935, 0.9948], ["S", 0.1704, 0.4937, 0.1118], ["Mo", 0.5056, 0.3264, 0.053], ["S", 0.1702, 0.9922, 0.9948], ["S", 0.1712, 0.9938, 0.1119], ["Mo", 0.6696, 0.6583, 0.0539], ["S", 0.3375, 0.3265, 0.9947], ["S", 0.3377, 0.3263, 0.1103], ["Mo", 0.8375, 0.9935, 0.0541], ["S", 0.5047, 0.6602, 0.995], ["S", 0.503, 0.6596, 0.1121], ["Mo", 0.6705, 0.1604, 0.0536], ["S", 0.3368, 0.8264, 0.9949], ["S", 0.3366, 0.827, 0.112], ["Mo", 0.8372, 0.4935, 0.0536], ["S", 0.5044, 0.1594, 0.9948], ["S", 0.5038, 0.1601, 0.1118], ["Mo", 0.0046, 0.8259, 0.0539], ["S", 0.6714, 0.4938, 0.9949], ["S", 0.6703, 0.4926, 0.1121], ["Mo", 0.0037, 0.3269, 0.0535], ["S", 0.6718, 0.994, 0.9957], ["S", 0.6701, 0.9937, 0.1123], ["Sc", 0.9822, 0.5893, 0.5245], ["O", 0.1978, 0.9811, 0.642], ["O", 0.6227, 0.7055, 0.6143], ["Ta", 0.8464, 0.6256, 0.6901], ["Ta", 0.4523, 0.8087, 0.7068], ["O", 0.3271, 0.3863, 0.2239], ["O", 0.7718, 0.1188, 0.4308], ["O", 0.1414, 0.786, 0.366], ["O", 0.7901, 0.4515, 0.7381], ["O", 0.0686, 0.1422, 0.7032], ["O", 0.0924, 0.4811, 0.3241], ["Ta", 0.9935, 0.1552, 0.5557], ["O", 0.3614, 0.5032, 0.5838], ["O", 0.9749, 0.7816, 0.8268], ["O", 0.3677, 0.6839, 0.6487], ["Sc", 0.6739, 0.4093, 0.5951], ["O", 0.3193, 0.8138, 0.8351], ["O", 0.4362, 0.2737, 0.6054], ["O", 0.965, 0.962, 0.5798], ["O", 0.0335, 0.8868, 0.2888], ["O", 0.9004, 0.2487, 0.5294], ["Ta", 0.3486, 0.3256, 0.5538], ["O", 0.9826, 0.4114, 0.4477], ["O", 0.8928, 0.9866, 0.7876], ["Ta", 0.8663, 0.8422, 0.501], ["Ta", 0.1928, 0.0676, 0.7017], ["O", 0.6229, 0.967, 0.3515], ["O", 0.0436, 0.5737, 0.8116], ["O", 0.6008, 0.2167, 0.3341], ["O", 0.4752, 0.4044, 0.7724], ["O", 0.2954, 0.3888, 0.6907], ["Sc", 0.4741, 0.5512, 0.6561], ["O", 0.3886, 0.5491, 0.4789], ["Sc", 0.1349, 0.9189, 0.5675], ["O", 0.9069, 0.2462, 0.6909], ["Sc", 0.6624, 0.4073, 0.361], ["O", 0.8543, 0.5469, 0.6277], ["Ta", 0.7082, 0.1235, 0.6679], ["Ta", 0.6779, 0.9032, 0.4131], ["O", 0.8356, 0.0846, 0.6071], ["Sc", 0.9878, 0.1828, 0.7698], ["Ta", 0.1027, 0.3339, 0.6684], ["Sc", 0.58, 0.3354, 0.7288], ["O", 0.3697, 0.9909, 0.5647], ["Ta", 0.1819, 0.8698, 0.4327], ["O", 0.1985, 0.321, 0.4234], ["O", 0.1314, 0.2491, 0.6106], ["O", 0.3895, 0.0, 0.4031], ["O", 0.6421, 0.7356, 0.8361], ["O", 0.8773, 0.805, 0.6607], ["Sc", 0.6141, 0.4418, 0.4754], ["O", 0.2083, 0.1249, 0.547], ["O", 0.3256, 0.4607, 0.3299], ["Ta", 0.4637, 0.9333, 0.5177], ["O", 0.7795, 0.4271, 0.5251], ["O", 0.5676, 0.8722, 0.4701], ["O", 0.4676, 0.6374, 0.7247], ["Ta", 0.335, 0.447, 0.7658], ["O", 0.7071, 0.3479, 0.4323], ["O", 0.1621, 0.0193, 0.3961], ["O", 0.6971, 0.9325, 0.6778], ["O", 0.7335, 0.8572, 0.5437], ["O", 0.3887, 0.1738, 0.7027], ["O", 0.7061, 0.6629, 0.4849], ["O", 0.3972, 0.2885, 0.4878], ["Ta", 0.1835, 0.9665, 0.3257], ["O", 0.1524, 0.7286, 0.5825], ["O", 0.6517, 0.2173, 0.6203], ["O", 0.1506, 0.9494, 0.7534], ["O", 0.5598, 0.4284, 0.298], ["O", 0.8706, 0.5465, 0.349], ["O", 0.3548, 0.5771, 0.8184], ["O", 0.5265, 0.8593, 0.893], ["O", 0.1676, 0.3089, 0.5182], ["Ta", 0.8277, 0.8031, 0.8059], ["O", 0.8942, 0.2866, 0.7945], ["Ta", 0.373, 0.3569, 0.289], ["O", 0.6107, 0.121, 0.5073], ["O", 0.2948, 0.7839, 0.7353], ["O", 0.5484, 0.4566, 0.4049], ["Ta", 0.7858, 0.2564, 0.4735], ["O", 0.1009, 0.9314, 0.4837], ["Ta", 0.4952, 0.0309, 0.3459], ["O", 0.6229, 0.4814, 0.6733], ["Ta", 0.4884, 0.7692, 0.8284], ["O", 0.8702, 0.9274, 0.8848], ["O", 0.6488, 0.183, 0.7212], ["O", 0.9392, 0.7417, 0.5394], ["Sc", 0.0446, 0.568, 0.3901], ["O", 0.5547, 0.8826, 0.7719], ["O", 0.1534, 0.5438, 0.526], ["Sc", 0.1783, 0.1542, 0.4647], ["O", 0.1053, 0.4758, 0.6286], ["O", 0.3478, 0.9572, 0.2983], ["Ta", 0.2479, 0.6308, 0.5894], ["O", 0.2335, 0.5829, 0.4107], ["Ta", 0.9629, 0.4539, 0.7606], ["O", 0.9696, 0.0628, 0.4926], ["O", 0.3039, 0.8489, 0.4791], ["O", 0.188, 0.2814, 0.792], ["O", 0.4961, 0.9701, 0.6625], ["O", 0.5672, 0.7263, 0.3859], ["Sc", 0.1408, 0.7751, 0.7868], ["O", 0.5601, 0.4747, 0.5486], ["Sc", 0.4239, 0.0931, 0.6303], ["O", 0.038, 0.6799, 0.4521], ["O", 0.2742, 0.1664, 0.3063], ["O", 0.1254, 0.4423, 0.7341], ["Sc", 0.5451, 0.6588, 0.5348], ["O", 0.7772, 0.6958, 0.7479], ["Ta", 0.786, 0.8819, 0.6226], ["Sc", 0.422, 0.5372, 0.3994], ["O", 0.0163, 0.6603, 0.7196], ["O", 0.8321, 0.8829, 0.4299], ["Ta", 0.1818, 0.4527, 0.4646], ["O", 0.4351, 0.7731, 0.5564], ["H", 0.3341, 0.3646, 0.189], ["H", 0.1787, 0.4737, 0.3247], ["H", 0.0584, 0.4699, 0.2902], ["H", 0.8955, 0.6305, 0.3299], ["H", 0.3134, 0.835, 0.8699], ["H", 0.6109, 0.8785, 0.9105], ["H", 0.8713, 0.8792, 0.9154], ["H", 0.962, 0.0099, 0.883]]}, "structure_after_r2scan": {"lattice_angstrom": [[11.0, 0.0, 0.0], [-5.5, 9.526, 0.0], [0.0, 0.0, 26.561]], "sites_fractional": [["Mo", 0.1957, 0.5965, 0.0529], ["S", 0.8626, 0.2634, 0.9939], ["S", 0.8628, 0.2636, 0.1115], ["Mo", 0.3627, 0.9299, 0.0528], ["S", 0.0295, 0.5967, 0.9939], ["S", 0.0291, 0.5965, 0.1117], ["Mo", 0.1959, 0.0964, 0.0528], ["S", 0.8629, 0.763, 0.9944], ["S", 0.8625, 0.7627, 0.1116], ["Mo", 0.3625, 0.4302, 0.0525], ["S", 0.0297, 0.0968, 0.9942], ["S", 0.0297, 0.097, 0.1118], ["Mo", 0.5288, 0.7631, 0.0529], ["S", 0.1957, 0.4301, 0.9938], ["S", 0.1956, 0.4299, 0.1114], ["Mo", 0.5298, 0.2632, 0.0526], ["S", 0.1961, 0.9298, 0.9939], ["S", 0.1961, 0.9298, 0.1116], ["Mo", 0.6955, 0.5962, 0.0527], ["S", 0.3626, 0.2631, 0.9939], ["S", 0.3632, 0.2634, 0.1112], ["Mo", 0.8632, 0.9301, 0.0531], ["S", 0.529, 0.597, 0.9938], ["S", 0.5291, 0.5964, 0.1115], ["Mo", 0.696, 0.0969, 0.0529], ["S", 0.3617, 0.7626, 0.9942], ["S", 0.3624, 0.7633, 0.1117], ["Mo", 0.8627, 0.4302, 0.0527], ["S", 0.5295, 0.0963, 0.9938], ["S", 0.5294, 0.0967, 0.1116], ["Mo", 0.0297, 0.7631, 0.0528], ["S", 0.696, 0.4299, 0.9938], ["S", 0.6959, 0.4299, 0.1115], ["Mo", 0.0293, 0.2633, 0.0527], ["S", 0.6966, 0.9301, 0.9947], ["S", 0.696, 0.93, 0.1117], ["Sc", 0.9712, 0.6087, 0.5276], ["O", 0.1898, 0.0117, 0.643], ["O", 0.6125, 0.7272, 0.6147], ["Ta", 0.8427, 0.6462, 0.6881], ["Ta", 0.4481, 0.8284, 0.706], ["O", 0.3232, 0.3911, 0.2205], ["O", 0.7581, 0.1378, 0.4321], ["O", 0.1315, 0.8024, 0.3669], ["O", 0.7887, 0.4727, 0.7357], ["O", 0.0505, 0.1591, 0.7021], ["O", 0.0682, 0.479, 0.3282], ["Ta", 0.9876, 0.1773, 0.5561], ["O", 0.3522, 0.5249, 0.5836], ["O", 0.9699, 0.7989, 0.8249], ["O", 0.3585, 0.7018, 0.6494], ["Sc", 0.6639, 0.4305, 0.5958], ["O", 0.3155, 0.8307, 0.8343], ["O", 0.4257, 0.294, 0.6057], ["O", 0.9561, 0.9833, 0.5789], ["O", 0.0316, 0.9085, 0.2886], ["O", 0.8916, 0.2684, 0.5303], ["Ta", 0.3393, 0.3465, 0.5541], ["O", 0.9729, 0.43, 0.4488], ["O", 0.8851, 0.0038, 0.7901], ["Ta", 0.859, 0.8655, 0.502], ["Ta", 0.1916, 0.1018, 0.7024], ["O", 0.615, 0.9859, 0.3516], ["O", 0.0417, 0.5958, 0.8084], ["O", 0.5947, 0.2374, 0.3342], ["O", 0.4757, 0.4269, 0.7724], ["O", 0.2877, 0.3979, 0.6905], ["Sc", 0.4658, 0.5667, 0.6548], ["O", 0.3798, 0.5721, 0.479], ["Sc", 0.1263, 0.9404, 0.5685], ["O", 0.9002, 0.2767, 0.6919], ["Sc", 0.6521, 0.4268, 0.3619], ["O", 0.8502, 0.5691, 0.6252], ["Ta", 0.7012, 0.1448, 0.6695], ["Ta", 0.6662, 0.9219, 0.4138], ["O", 0.8343, 0.1093, 0.61], ["Sc", 0.9819, 0.1992, 0.7706], ["Ta", 0.0945, 0.3512, 0.6684], ["Sc", 0.5774, 0.3554, 0.7285], ["O", 0.3571, 0.0107, 0.5653], ["Ta", 0.1699, 0.8873, 0.4335], ["O", 0.1927, 0.3439, 0.4239], ["O", 0.1305, 0.2726, 0.61], ["O", 0.377, 0.0211, 0.4012], ["O", 0.6356, 0.7494, 0.8361], ["O", 0.8698, 0.8241, 0.659], ["Sc", 0.6049, 0.464, 0.476], ["O", 0.1981, 0.1453, 0.5463], ["O", 0.3127, 0.4748, 0.3282], ["Ta", 0.4545, 0.9546, 0.5187], ["O", 0.769, 0.4463, 0.5256], ["O", 0.5564, 0.8925, 0.471], ["O", 0.4582, 0.6505, 0.7235], ["Ta", 0.3329, 0.4653, 0.765], ["O", 0.6971, 0.3683, 0.4329], ["O", 0.1482, 0.0349, 0.3963], ["O", 0.6885, 0.9528, 0.6787], ["O", 0.7251, 0.8824, 0.5446], ["O", 0.3892, 0.1961, 0.7025], ["O", 0.697, 0.6854, 0.4864], ["O", 0.3884, 0.3104, 0.4881], ["Ta", 0.1793, 0.9851, 0.3266], ["O", 0.1435, 0.7494, 0.5843], ["O", 0.643, 0.2409, 0.6234], ["O", 0.1471, 0.9766, 0.7517], ["O", 0.5518, 0.4476, 0.2985], ["O", 0.8605, 0.5648, 0.3497], ["O", 0.3486, 0.5916, 0.8184], ["O", 0.5264, 0.8791, 0.8927], ["O", 0.1595, 0.3308, 0.5182], ["Ta", 0.8201, 0.8182, 0.8053], ["O", 0.8954, 0.3101, 0.7949], ["Ta", 0.3662, 0.374, 0.2883], ["O", 0.602, 0.1423, 0.5094], ["O", 0.2925, 0.8079, 0.7348], ["O", 0.5387, 0.4779, 0.4058], ["Ta", 0.776, 0.2773, 0.4747], ["O", 0.0893, 0.95, 0.4846], ["Ta", 0.4885, 0.0514, 0.3456], ["O", 0.6189, 0.5018, 0.672], ["Ta", 0.4818, 0.7844, 0.8286], ["O", 0.8687, 0.9236, 0.8891], ["O", 0.6437, 0.1992, 0.7244], ["O", 0.9294, 0.7624, 0.5404], ["Sc", 0.0329, 0.5852, 0.3912], ["O", 0.5493, 0.8949, 0.7717], ["O", 0.1441, 0.5656, 0.5267], ["Sc", 0.1703, 0.1751, 0.4647], ["O", 0.0958, 0.4927, 0.6282], ["O", 0.3412, 0.9745, 0.2979], ["Ta", 0.2386, 0.6504, 0.5902], ["O", 0.2224, 0.6023, 0.4105], ["Ta", 0.96, 0.4724, 0.7584], ["O", 0.962, 0.0854, 0.4926], ["O", 0.2968, 0.8728, 0.4788], ["O", 0.1858, 0.2929, 0.7884], ["O", 0.4892, 0.9905, 0.6626], ["O", 0.5538, 0.7446, 0.3877], ["Sc", 0.1356, 0.7967, 0.7839], ["O", 0.5506, 0.4967, 0.5495], ["Sc", 0.4158, 0.1136, 0.6309], ["O", 0.0282, 0.6982, 0.4537], ["O", 0.2727, 0.1863, 0.3086], ["O", 0.1259, 0.4639, 0.733], ["Sc", 0.5365, 0.6824, 0.5348], ["O", 0.7722, 0.7163, 0.7462], ["Ta", 0.7777, 0.9028, 0.6226], ["Sc", 0.4074, 0.5528, 0.3987], ["O", 0.0141, 0.6841, 0.717], ["O", 0.8214, 0.9034, 0.431], ["Ta", 0.1735, 0.4751, 0.4654], ["O", 0.4252, 0.7942, 0.5573], ["H", 0.3562, 0.3712, 0.1896], ["H", 0.1552, 0.4732, 0.3272], ["H", 0.0154, 0.4399, 0.2979], ["H", 0.8883, 0.647, 0.329], ["H", 0.3113, 0.8581, 0.8685], ["H", 0.6135, 0.8973, 0.9082], ["H", 0.8792, 0.861, 0.9122], ["H", 0.9623, 0.0032, 0.886]]}, "definitions": "The barrier for holes is the channel's valence edge less the insulator's, and that for electrons is the insulator's conduction edge less the channel's. By our own rule, the glass's valence edge passes over one filled level for every 20 anions, which in oxides usually puts it 0.2 to 0.7 eV under the highest, and with nitrogen can put it further. Its conduction edge passes over up to as many empty levels that are spread over fewer than ten atoms.", "run_times": ["r²SCAN and HSE06 on the channel in our DFT code, 2 runs (3 to 12 atoms): 8 to 30 s each on 16 vCPUs (AMD EPYC, Intel Xeon).", "melt, quench and vibrations of the glass with PET-MAD, 6 runs (99 atoms): 2,067 to 2,148 s each on 4 vCPUs (AMD EPYC).", "r²SCAN relaxation of the glass in our DFT code, 6 runs (99 atoms): 135 to 538 s each on 16 vCPUs (AMD EPYC, Intel Xeon).", "levels of the glass in our DFT code, once with HSE06 and twice with dielectric-dependent PBE0, 6 runs (99 atoms): 218 to 419 s each on 16 vCPUs (AMD EPYC).", "melt and quench of the film with PET-MAD, 16 runs (124 atoms): 1,950 to 2,430 s each on 4 vCPUs (AMD EPYC).", "relaxation of the sheet on the film with PET-MAD and D3, 16 runs (160 atoms): 234 to 647 s each on 4 vCPUs (AMD EPYC, Intel Xeon).", "r²SCAN+rVV10 relaxation of the stack in our DFT code, 16 runs (160 atoms): 65 to 120 s each on 16 vCPUs (AMD EPYC, Intel Xeon)."]}